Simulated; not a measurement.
{"formula": "Ta3V8Ir", "space_group": "R3m", "property": "orbital make-up of the electronic states", "method": {"name": "r²SCAN, with Löwdin's projections of the states", "program": "our DFT code", "known_error": "In our tests on 61 crystals, our DFT code and VASP agreed within 0.05 eV on a centre and 1 point on a share nine times in ten, but another choice of orbitals often changes a share by 10 to 60% of itself, and typically moves a centre by 0.1 eV, or by 0.3 for an early metal's d and 0.7 for a metal's p."}, "notes": ["Our DFT code projects the states on free atoms' orbitals, made orthogonal by Löwdin's method, and our own script averages over energy, so counts and shares are approximate.", "A shell's centre is the mean energy of the middle 80% of its filled states, over all its element's atoms, and its marks are the means around their 10% and 90% points. Its count includes its share of the bonds, so a formally empty shell has one too.", "Energies are from the Fermi level, and states are counted down to −12 eV, or −17 for Ta 5d and V 3d. A shell may have gaps between its marks, so its centre is a mean and needn't be a level. Weight in a distant band can pull a mark far out, and the centre too.", "Densities of states are of both spins, and are converged to about 5%, except beside narrow peaks and in dips. Those at the Fermi level are averaged over about 0.1 eV, so beside a steep edge they take in its tail.", "The rest of the states lies in shells that aren't named, such as most elements' outer s, or in no orbital, as between the atoms. Most metals' empty p shells aren't projected on, so their neighbours' counts and shares take in part of that weight.", "These states are calculated without spin–orbit coupling, which would split Ir 5d and Ta 5d."], "structure": {"cell": {"a": 4.993, "c": 24.186}, "sites": [["Ta", "3a", 0, 0, 0], ["Ta", "3a", 0, 0, 0.1247], ["Ta", "3a", 0, 0, 0.4994], ["V", "3a", 0, 0, 0.3116], ["V", "3a", 0, 0, 0.8133], ["V", "9b", 0.1665, 0.8335, 0.394], ["V", "9b", 0.1664, 0.8336, 0.897], ["Ir", "3a", 0, 0, 0.6235]], "relaxed_in": "r²SCAN", "starting_structure": "a calculated one from the Alexandria database"}, "values": {"filled_shells": {"Ta 5d": {"electrons_per_atom": 4.0, "centre_eV": -1.98, "lower_mark_eV": -4.0, "upper_mark_eV": -0.8}, "V 3d": {"electrons_per_atom": 4.0, "centre_eV": -1.66, "lower_mark_eV": -3.7, "upper_mark_eV": -0.6}, "Ir 5d": {"electrons_per_atom": 7.8, "centre_eV": -3.43, "lower_mark_eV": -4.4, "upper_mark_eV": -1.7}}, "states_at_the_fermi_level_per_eV_per_atom": 0.7, "mean_states_per_eV_per_atom_in_ranges_from_the_fermi_level": {"−1.5 to 0 eV": 1.34, "−0.3 to 0 eV": 0.58, "0 to 0.3 eV": 0.92, "0 to 1.5 eV": 0.95}, "shares_at_the_fermi_level_percent": {"V 3d": 63, "Ta 5d": 20, "Ir 5d": 9, "the rest": 8}, "states_at_the_fermi_level_per_eV_per_atom_of_its_element": {"Ta 5d": 0.55, "V 3d": 0.67, "Ir 5d": 0.74}}, "ground_state": {"method": "r²SCAN", "program": "our DFT code", "energy_above_hull_meV_per_atom": 86, "magnetic_order": "none"}, "notes_on_the_results": {"notes": ["Within 1.5 eV of the Fermi level the density of states, per eV and atom and averaged over about 0.1 eV, is highest (2.07) at −1.05 eV. It stays above half of that from −1.98 to −0.58 eV, which reaches beyond those 1.5 eV. Within 1.5 eV of the Fermi level it is lowest (0.39) at −0.35 eV."]}, "run_times": {"this_property": ["Our DFT code, r²SCAN single point with density of states (12 atoms, 8×8×8 k-mesh, 16×16×16 k-mesh for the density of states): 39 s on 16 vCPUs (AMD EPYC)."]}}